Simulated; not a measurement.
{"formula": "Sn", "space_group": "I4_1/amd", "property": "dilute substitutional solute", "of": {"solute": "Ag"}, "method": {"name": "r²SCAN supercell, relaxed in a fixed cell and corrected for its strain", "program": "dft", "known_error": "In pure non-magnetic metals, plain r²SCAN missed 22 measured heats of solution by 0.13 eV on average and up to 0.5, 32 changes of volume by 0.6 Å³ and up to 3.8, with transition metals' the worst, and 18 bindings with a vacancy by 0.07 eV and up to 0.2, and all three heats at saturation were 0.3 to 0.7 eV too high."}, "notes": ["One atom of Ag took the place of one of Sn in a supercell of 48 atoms that repeats every 11.8 Å, and the atoms were relaxed in the fixed cell.", "No site between the atoms was calculated. Each relaxation kept its starting symmetry, so a lower form with less would have been missed. Zero-point motion and the entropy of vibrations are left out.", "The values leave out spin–orbit coupling.", "The remaining notes are on the crystal's structure and ground state.", "A real form can lie above another if it is made at high pressure or temperature. DFT can also misrank two forms, as r²SCAN puts rutile above anatase, and hcp Co above bcc.", "r²SCAN puts grey tin, the reference for Sn, about 0.1 eV per atom too far below white tin, the metal (against the real difference in Mehl et al., arXiv:2010.07168). So a metal's formation energy can be about 0.1 eV too high for each Sn atom, as our fit to measured intermetallics also finds, with a wide scatter. That changes its energy above the hull only where elemental Sn is a competing phase."], "caution": "The crystal's structure or ground state is in some doubt; see the notes after the results.", "structure": {"origin_choice": 2, "cell": {"a": 5.881, "c": 3.19}, "sites": [["Sn", "4a", 0, 0.75, 0.125]], "relaxed_in": "r²SCAN", "starting_structure": "a measured one from the Crystallography Open Database"}, "values": {"replaces": "Sn", "heat_of_solution_from_its_element_eV": 0.36, "the_same_with_the_replaced_atom_put_in_its_reference_form_eV": 0.23, "heat_of_solution_at_saturation_eV": null, "change_of_volume_Å3_per_solute_atom": -10.1, "strongest_binding_with_a_neighbouring_vacancy_eV": -0.06}, "ground_state": {"method": "r²SCAN", "program": "dft", "energy_above_hull_meV_per_atom": 126, "magnetic_order": "none"}, "notes_on_the_results": {"notes": ["Its heat of solution is 0.23 eV, counted from fcc Ag (space group Fm-3m). None of the compounds of Ag that were calculated would form first, so the heat at saturation is the same. The higher that is, the less dissolves. The heats in these notes put the replaced atom in its element's reference form, which by this method lies 126 meV per atom below the host. That lowers them by as much, or by more where a compound sets one. The heat at saturation isn't settled for this form of the host, and is only for information.", "Relaxing moves the nearest atoms: 6 Sn by 0.11 Å inwards on average. By the cell's stress and the host's bulk modulus, each atom of Ag would shrink the crystal by 10.1 Å³, or 36% of a mean atom's volume. The Ag has next to no moment.", "Its binding energy with a vacancy of Sn at 3.05 Å is −0.06 eV, so they repel. There the Ag moves 0.22 Å away from the empty site. With other neighbours it is −0.18 eV for Sn at 3.19 Å. Each is counted from the solute and the vacancy in cells of their own, with every cell corrected for its strain.", "The remaining notes are on the crystal's structure and ground state.", "Another structure of this formula, a measured one (COD 9008568) in space group Fd-3m, lies 126 meV per atom below the crystal."]}, "run_times": {"this_property": ["Choice of a supercell: 3 s on 16 vCPUs (Intel Xeon).", "r²SCAN single point, 3 runs (2 atoms, 3,000 k-points): 8 s each on 4 vCPUs (AMD EPYC), summing to 24 s.", "r²SCAN single point, 7 runs: from 39 s (48 atoms, 16 k-points, spin-polarised) to 2.5 min (47 atoms, 5×5×5 k-mesh) on 16 vCPUs (AMD EPYC), summing to 10 min.", "r²SCAN relaxation in a fixed cell, 8 runs (16 k-points): from 31 s (48 atoms, 4 steps) to 71 s (47 atoms, 6 steps) on 16 vCPUs (AMD EPYC), summing to 5.6 min.", "Together these used 4.3 vCPU-hours.", "Its runs, timed or not, include those on the perfect crystal, but not any shared ones behind its elements' energies and its competing phases."]}}